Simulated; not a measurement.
{"formula": "SrYbF5", "space_group": "C2/c", "property": "orbital make-up of the electronic states", "method": {"name": "r²SCAN, with Löwdin's projections of the states", "program": "our DFT code", "known_error": "In our tests on 61 crystals, our DFT code and VASP agreed within 0.05 eV on a centre and 1 point on a share nine times in ten, but another choice of orbitals often changes a share by 10 to 60% of itself, and typically moves a centre by 0.1 eV, or by 0.3 for an early metal's d and 0.7 for a metal's p."}, "notes": ["Our DFT code projects the states on free atoms' orbitals, made orthogonal by Löwdin's method, and our own script averages over energy, so counts and shares are approximate.", "A shell's centre is the mean energy of the middle 80% of its filled states, over all its element's atoms, and its marks are the means around their 10% and 90% points. Its count includes its share of the bonds, so a formally empty shell has one too.", "What a shell has below the lowest energy that is counted, as in the 2s bands of N, O and F, is left out, so its count can be short.", "Energies are from the valence-band top, and states are counted down to −12 eV. A shell may have gaps between its marks, so its centre is a mean and needn't be a level. Weight in a distant band can pull a mark far out, and the centre too.", "The shares of the highest filled and the lowest empty state are means over any states that are degenerate with them. Those within 0.3 eV can differ, since a flatter band nearby can outweigh that state.", "Most metals' empty p shells aren't projected on, so their neighbours' counts and shares take in part of that weight.", "The empty d shell of Sr is projected on for the shares, and not for the counts.", "The d shells of Sr and Yb are wide enough to take in part of the neighbours' states, so their weight in the filled states can be too high.", "These states are calculated without spin–orbit coupling, which would split Yb 4f.", "The remaining notes are on the crystal's structure and ground state.", "r²SCAN binds trivalent Yb too weakly, by about 0.6 eV for each Yb atom beyond its usual error, and divalent YbCl₂ by 0.4, in our tests against measurement. It also puts Yb's filled 4f levels too high, which narrows the gap of a compound of divalent Yb or closes it.", "Beside the open 4f shell of trivalent Ce, Eu or Yb, the gap in r²SCAN usually opens at the 4f levels, and was 4 to 8 times too narrow in our tests on five oxides.", "With spin–orbit coupling a gap in r²SCAN is usually too narrow, so it needn't be nearer the real one than the gap without.", "r²SCAN can choose the wrong magnetic order, or give one to a crystal that really has none."], "caution": "The crystal's structure or ground state is in some doubt; see the notes after the results.", "values": {"filled_shells": {"Yb 5d": {"electrons_per_atom": 0.9, "centre_eV": -3.84, "lower_mark_eV": -4.4, "upper_mark_eV": -2.7}, "Yb 4f": {"electrons_per_atom": 13.0, "centre_eV": -1.06, "lower_mark_eV": -2.4, "upper_mark_eV": -0.1}, "F 2p": {"electrons_per_atom": 5.6, "centre_eV": -2.93, "lower_mark_eV": -4.2, "upper_mark_eV": -1.8}}, "shares_within_0.3_eV_of_the_valence_band_top_percent": {"Yb 4f": 96, "F 2p": 4}, "shares_within_0.3_eV_of_the_conduction_band_bottom_percent": {"Yb 4f": 96, "F 2p": 4}, "shares_of_the_highest_filled_state_percent": {"Yb 4f": 91, "F 2p": 8}, "shares_of_the_lowest_empty_state_percent": {"Yb 4f": 96, "F 2p": 3}, "other_spins_edge_below_the_valence_band_top_eV": 1.0, "other_spins_edge_above_the_conduction_band_bottom_eV": 5.38, "top_and_bottom_have_opposite_spins": false}, "structure": {"cell": {"a": 4.265, "b": 15.532, "c": 5.627, "beta": 93.24}, "sites": [["Sr", "4e", 0, 0.1756, 0.25], ["Yb", "4e", 0, 0.4245, 0.25], ["F", "4e", 0, 0.8784, 0.25], ["F", "8f", 0.01, 0.3116, 0.0032], ["F", "8f", 0.2327, 0.4623, 0.6015]], "relaxed_in": "r²SCAN", "starting_structure": "a guess, made by putting other elements into another crystal's structure, and relaxing or resizing it with learned potentials"}, "ground_state": {"method": "r²SCAN", "program": "our DFT code", "energy_above_hull_meV_per_atom": 0, "magnetic_order": "ferromagnetic", "kind_of_order_is_decided_in_this_method": false}, "notes_on_the_results": {"notes": ["The remaining notes are on the crystal's structure and ground state.", "The magnetic order is undecided, since the lowest states are too close to rank with confidence."]}, "run_times": {"this_property": ["Our DFT code, r²SCAN single point with density of states, 2 runs (14 atoms, 180 k-points, 1,960-point k-mesh for the density of states, spin-polarised): 2.3 to 2.5 min each on 16 vCPUs (Intel Xeon).", "Of these, the runs added for the analysis of the shells (methods run: r²SCAN) used 41 vCPU-minutes.", "Of these, the runs added for the analysis of the band edges (methods run: r²SCAN) used 37 vCPU-minutes.", "A calculation may also rest on runs that weren't added for it."]}}